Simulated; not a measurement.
{"formula": "C28H24O4", "space_group": "P-1", "property": "electric field gradients and quadrupole couplings", "method": {"name": "r²SCAN+rVV10", "program": "dft", "known_error": "In our tests on 74 crystals, 83 quadrupole couplings of various elements lay typically 10% from the measured ones, and within 25% four times in five, though small ones can be far off."}, "notes": ["The gradients are for atoms at rest. Vzz is the tensor's principal value of largest size. A coupling is the size of eQVzz/h, for the isotope's tabulated quadrupole moment Q (Stone, IAEA, INDC(NDS)-0833, 2021). A site's number counts its element's sites in the structure's order.", "Our tests had no ²H. Where water or a CH₃, NH₃ or NH₄ group turns, a measured coupling is an average, and can be far smaller.", "The remaining notes are on the crystal's structure and ground state.", "In a crystal of molecules, the gap in r²SCAN+rVV10 was typically 35 to 45% narrower than by G₀W₀ in our tests."], "values": {"sites": {"C1": {"Vzz_1e21_V_per_m2": -3.72, "asymmetry": 0.28}, "C2": {"Vzz_1e21_V_per_m2": 4.85, "asymmetry": 0.16}, "C3": {"Vzz_1e21_V_per_m2": 1.14, "asymmetry": 0.15}, "C4": {"Vzz_1e21_V_per_m2": -0.69, "asymmetry": 0.71}, "C5": {"Vzz_1e21_V_per_m2": 1.25, "asymmetry": 0.66}, "C6": {"Vzz_1e21_V_per_m2": 1.9, "asymmetry": 0.33}, "C7": {"Vzz_1e21_V_per_m2": 3.5, "asymmetry": 0.71}, "C8": {"Vzz_1e21_V_per_m2": 2.83, "asymmetry": 0.09}, "C9": {"Vzz_1e21_V_per_m2": 3.04, "asymmetry": 0.11}, "C10": {"Vzz_1e21_V_per_m2": 2.99, "asymmetry": 0.16}, "C11": {"Vzz_1e21_V_per_m2": 2.75, "asymmetry": 0.17}, "C12": {"Vzz_1e21_V_per_m2": 1.55, "asymmetry": 0.73}, "C13": {"Vzz_1e21_V_per_m2": 2.26, "asymmetry": 0.66}, "C14": {"Vzz_1e21_V_per_m2": 3.22, "asymmetry": 0.01}, "H1": {"Vzz_1e21_V_per_m2": 2.86, "asymmetry": 0.04, "isotope": "2H", "quadrupole_coupling_size_MHz": 0.198, "highest_NQR_line_MHz": 0.15}, "H2": {"Vzz_1e21_V_per_m2": 2.79, "asymmetry": 0.03, "isotope": "2H", "quadrupole_coupling_size_MHz": 0.193, "highest_NQR_line_MHz": 0.146}, "H3": {"Vzz_1e21_V_per_m2": 2.77, "asymmetry": 0.03, "isotope": "2H", "quadrupole_coupling_size_MHz": 0.191, "highest_NQR_line_MHz": 0.145}, "H4": {"Vzz_1e21_V_per_m2": 2.88, "asymmetry": 0.06, "isotope": "2H", "quadrupole_coupling_size_MHz": 0.199, "highest_NQR_line_MHz": 0.152}, "H5": {"Vzz_1e21_V_per_m2": 2.85, "asymmetry": 0.06, "isotope": "2H", "quadrupole_coupling_size_MHz": 0.197, "highest_NQR_line_MHz": 0.151}, "H6": {"Vzz_1e21_V_per_m2": 2.91, "asymmetry": 0.05, "isotope": "2H", "quadrupole_coupling_size_MHz": 0.201, "highest_NQR_line_MHz": 0.153}, "H7": {"Vzz_1e21_V_per_m2": 2.87, "asymmetry": 0.07, "isotope": "2H", "quadrupole_coupling_size_MHz": 0.198, "highest_NQR_line_MHz": 0.152}, "H8": {"Vzz_1e21_V_per_m2": 2.8, "asymmetry": 0.04, "isotope": "2H", "quadrupole_coupling_size_MHz": 0.194, "highest_NQR_line_MHz": 0.147}, "H9": {"Vzz_1e21_V_per_m2": 2.68, "asymmetry": 0.03, "isotope": "2H", "quadrupole_coupling_size_MHz": 0.185, "highest_NQR_line_MHz": 0.14}, "H10": {"Vzz_1e21_V_per_m2": 2.78, "asymmetry": 0.02, "isotope": "2H", "quadrupole_coupling_size_MHz": 0.192, "highest_NQR_line_MHz": 0.145}, "H11": {"Vzz_1e21_V_per_m2": 2.97, "asymmetry": 0.07, "isotope": "2H", "quadrupole_coupling_size_MHz": 0.205, "highest_NQR_line_MHz": 0.157}, "H12": {"Vzz_1e21_V_per_m2": 2.78, "asymmetry": 0.06, "isotope": "2H", "quadrupole_coupling_size_MHz": 0.192, "highest_NQR_line_MHz": 0.147}, "O1": {"Vzz_1e21_V_per_m2": 13.4, "asymmetry": 0.04, "Vzz_axis": "at 36° to its shortest bond (to C)", "isotope": "17O", "quadrupole_coupling_size_MHz": 8.3, "highest_NQR_line_MHz": 2.49}, "O2": {"Vzz_1e21_V_per_m2": -18.2, "asymmetry": 0.22, "Vzz_axis": "at 89° to its shortest bond (to C)", "isotope": "17O", "quadrupole_coupling_size_MHz": 11.3, "highest_NQR_line_MHz": 3.35}}}, "structure": {"cell": {"a": 5.416, "b": 8.101, "c": 12.174, "alpha": 87.59, "beta": 79.99, "gamma": 86.54}, "sites": [["C", "2i", 0.0246, 0.3202, 0.3501], ["C", "2i", 0.0194, 0.3148, 0.1414], ["C", "2i", 0.0651, 0.7324, 0.7412], ["C", "2i", 0.1389, 0.7369, 0.9398], ["C", "2i", 0.2171, 0.4348, 0.3638], ["C", "2i", 0.26, 0.8407, 0.699], ["C", "2i", 0.2791, 0.8502, 0.5854], ["C", "2i", 0.281, 0.8945, 0.3137], ["C", "2i", 0.2888, 0.2981, 0.7662], ["C", "2i", 0.3197, 0.838, 0.2055], ["C", "2i", 0.3262, 0.2403, 0.6584], ["C", "2i", 0.4353, 0.9322, 0.4935], ["C", "2i", 0.4597, 0.8581, 0.382], ["C", "2i", 0.4646, 0.2582, 0.8353], ["H", "2i", 0.0625, 0.692, 0.0234], ["H", "2i", 0.1479, 0.8718, 0.9375], ["H", "2i", 0.1317, 0.5535, 0.3947], ["H", "2i", 0.1134, 0.97, 0.3445], ["H", "2i", 0.1199, 0.3731, 0.7963], ["H", "2i", 0.1799, 0.8695, 0.1531], ["H", "2i", 0.185, 0.2663, 0.606], ["H", "2i", 0.3313, 0.3841, 0.4241], ["H", "2i", 0.332, 0.6858, 0.9165], ["H", "2i", 0.337, 0.4577, 0.2839], ["H", "2i", 0.373, 0.9026, 0.7473], ["H", "2i", 0.4343, 0.3036, 0.9195], ["O", "2i", 0.1049, 0.7486, 0.556], ["O", "2i", 0.2059, 0.3946, 0.1107]], "relaxed_in": "r²SCAN+rVV10", "starting_structure": "a measured one from the Crystallography Open Database"}, "ground_state": {"method": "r²SCAN+rVV10", "program": "dft", "energy_above_hull_meV_per_atom": 204, "magnetic_order": "none"}, "notes_on_the_results": {"notes": ["By Löwdin's projections, O1's p orbital along the axis of Vzz holds 1.28 electrons, and the two across it 1.67 each on average; O2's p orbital along the axis of Vzz holds 1.86 electrons, and the two across it 1.44 each on average. These counts move charge from anions to cations, so they compare only between sites with like neighbours, and to about 0.03 electron. In our tests such counts followed large changes of a gradient, but not always those of about 10%.", "The remaining notes are on the crystal's structure and ground state.", "Its volume ends 7% smaller than in the measured structure from which it began. The calculation leaves out thermal and zero-point expansion."]}, "run_times": {"this_property": ["r²SCAN+rVV10 single point with electric field gradients (56 atoms, 84 k-points): 28 s on 16 vCPUs (Intel Xeon).", "r²SCAN+rVV10 single point (56 atoms, 84 k-points): 17 s on 16 vCPUs (AMD EPYC).", "Together these used 12 vCPU-minutes."]}}